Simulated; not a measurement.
{"formula": "C14H12F2MgO6", "space_group": "P2_1/c", "property": "relaxed structure and formation energy", "method": {"name": "r²SCAN+rVV10", "program": "dft", "known_error": "On molecular and organic crystals with hydrogen in our tests, none with a Hubbard U, it put 14 formation energies 0.1 eV per atom below their measured enthalpies, and made volumes 5% too small, on average. Its competing phases and elements may have used any of our builds. Put on one zero, their energies agreed within 0.13 meV per atom in nine of ten, but about one magnetic run in fifty ended in another state."}, "notes": ["The hull is built from a list of measured and predicted phases of these elements, in the same method. Most of those were relaxed by a learned potential and then loosely by DFT, which in a few left the potential's cell as it was.", "The formation energy leaves out zero-point energy, which matters with so much hydrogen.", "An organic compound can lie far above the hull and still keep, since its bonds change only over high barriers.", "The groups are judged by their atoms' distances, and leave out bonds to metals.", "A label such as H1 counts that element's sites, in the structure's order.", "The formation energy is relative to hcp Mg, H₂ molecules, graphite, O₂ molecules and F₂ molecules.", "Our list of phases has no other structure of this formula, so none was compared.", "The gap in r²SCAN+rVV10 is typically 20 to 30% too narrow, by our tests."], "values": {"formation_energy_eV_per_atom": -0.665, "energy_above_hull_meV_per_atom": 216, "cohesive_energy_eV_per_atom": 5.14, "band_gap_eV": 4.04, "gap_is_direct": false, "least_direct_gap_eV": 4.05, "density_g_per_cm3": 1.65, "volume_Å3_per_atom": 9.76, "magnetic_order": "none", "covalent_groups_of_non_metals_per_formula_unit": {"H2O": 2, "C7H4FO2": 2}, "dimensions_of_bonding": 2, "is_polar": false, "nearest_neighbours_Å": {"H–O": 0.98, "H–C": 1.08, "C–O": 1.25, "C–F": 1.35, "C–C": 1.38, "Mg–O": 2.04}, "neighbours": {"Mg": "6 O (2 at 2.04 and 4 at 2.08 Å) [MgO₆ octahedron, angles 87 to 93°]", "H1 and H2": "1 O at 0.98 Å, facing 1 O at 1.81 to 1.82 Å (O–H···O 155 to 164°)", "H3, H4, H5 and H6": "1 C at 1.08 Å", "C1": "2 O at 1.25 and 1.28 Å (123° apart) and 1 C at 1.48 Å", "C2": "3 C (2 at 1.40 and 1 at 1.48 Å)", "C3, C4, C5 and C6": "1 H at 1.08 Å and 2 C at 1.38 to 1.40 Å (C–C–C 118 to 120°)", "C7": "1 F at 1.35 Å and 2 C at 1.38 and 1.39 Å", "O1": "2 H at 0.98 Å (106° apart) and 1 Mg at 2.08 Å", "O2 and O3": "1 C at 1.25 to 1.28 Å and 1 Mg at 2.04 to 2.08 Å", "F": "1 C at 1.35 Å"}, "lowest_mixture_of_other_formulas": [{"formula": "H2O", "space_group": "R-3", "share_of_atoms": 0.514, "formation_energy_eV_per_atom": -1.067, "structure_is_from": "the Materials Project"}, {"formula": "C", "share_of_atoms": 0.4}, {"formula": "MgF2", "space_group": "P4_2/mnm", "share_of_atoms": 0.086, "formation_energy_eV_per_atom": -3.872, "structure_is_from": "the Materials Project"}], "energy_above_that_mixture_meV_per_atom": 216}, "structure": {"cell": {"a": 14.773, "b": 6.618, "c": 7.112, "beta": 100.89}, "sites": [["Mg", "2a", 0, 0, 0], ["H", "4e", 0.0306, 0.143, 0.4038], ["H", "4e", 0.0747, 0.1289, 0.621], ["H", "4e", 0.2085, 0.1208, 0.9164], ["H", "4e", 0.2522, 0.0162, 0.3881], ["H", "4e", 0.3735, 0.1666, 0.08], ["H", "4e", 0.4163, -0.0293, 0.561], ["C", "4e", 0.1254, 0.7298, 0.287], ["C", "4e", 0.2217, 0.7005, 0.3893], ["C", "4e", 0.2549, 0.5073, 0.4438], ["C", "4e", 0.2794, 0.6322, 0.9308], ["C", "4e", 0.3455, 0.4807, 0.5353], ["C", "4e", 0.3699, 0.6559, 0.0251], ["C", "4e", 0.4008, 0.6506, 0.5738], ["O", "4e", 0.0649, 0.2207, 0.5116], ["O", "4e", 0.0687, 0.5816, 0.2813], ["O", "4e", 0.103, 0.6035, 0.7092], ["F", "4e", 0.4887, 0.6265, 0.6662]], "relaxed_in": "r²SCAN+rVV10", "before_relaxation": {"source": "a measured one from the Crystallography Open Database", "space_group": "P2_1/c", "cell": {"a": 14.659, "b": 6.6, "c": 7.281, "beta": 99.97}, "sites": [["Mg", "2a", 0, 0, 0], ["H", "4e", 0.0455, 0.147, 0.419], ["H", "4e", 0.0722, 0.134, 0.605], ["H", "4e", 0.2253, 0.0826, 0.9244], ["H", "4e", 0.2504, 0.0273, 0.3964], ["H", "4e", 0.38, 0.1052, 0.0756], ["H", "4e", 0.4036, 0.005, 0.5577], ["C", "4e", 0.126, 0.7408, 0.292], ["C", "4e", 0.2234, 0.7244, 0.3949], ["C", "4e", 0.2617, 0.5366, 0.4493], ["C", "4e", 0.2764, 0.6011, 0.9341], ["C", "4e", 0.3527, 0.5226, 0.5399], ["C", "4e", 0.3672, 0.6134, 0.0281], ["C", "4e", 0.4024, 0.6986, 0.5764], ["O", "4e", 0.0661, 0.2186, 0.5137], ["O", "4e", 0.0729, 0.5862, 0.2907], ["O", "4e", 0.1008, 0.5965, 0.7114], ["F", "4e", 0.4919, 0.6857, 0.6673]]}}, "measured": ["Measured at 120 K: a = 14.659 Å, b = 6.600 Å, c = 7.281 Å and β = 99.97° (Arlin et al., Crystal Growth & Design, 2011; COD 4500438). The relaxed volume is 1.6% smaller. In the measured cell, the relaxed fractional coordinates put the farthest atom 0.42 Å from its measured place."], "notes_on_the_results": {"notes": ["DFT reaches this structure both by itself and after a learned potential has taken the relaxation's first steps. No distortion of lower symmetry was looked for, except any that an order of spins or orbitals brings, so the crystal may be unstable against one.", "The strongest bonds, judged by their lengths, form layers, and the shortest contact between those is H–F at 2.40 Å. Between atoms other than H it is F–F at 2.97 Å.", "No moments survive from a start with parallel spins.", "The band gap is indirect, from a point near k = (0.31, 0, −0.25) to the zone-boundary point k = (0.5, 0, 0). At their nearest, the two edges' k-points lie 0.25 Å⁻¹ apart. The least direct gap lies at a point near k = (0.33, 0, −0.2). Here k is in the reciprocal axes of the conventional cell."]}, "run_times": {"relaxation_and_ground_state": ["The learned potential PET-MAD, first guess at the structure, which DFT may not use (70 atoms): 37 s on 4 vCPUs (AMD EPYC).", "r²SCAN+rVV10 single point, 2 runs (70 atoms, 18 k-points, spin-polarised): 16 to 18 s each on 16 vCPUs (AMD EPYC).", "r²SCAN+rVV10 relaxation, 5 runs (70 atoms): from 13 s (18 k-points, 2 steps) to 40 s (18 k-points, 13 steps) on 16 vCPUs (AMD EPYC), summing to 2.1 min.", "r²SCAN+rVV10 single point with band energies, 2 runs (70 atoms, 18 k-points): 14 s (bands at 36 k-points) and 36 s (bands at 89 k-points) on 16 vCPUs (AMD EPYC).", "Together these used 58 vCPU-minutes."]}}